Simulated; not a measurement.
{"formula": "Mg2PN3", "space_group": "Cmc2_1", "property": "point defect", "of": {"defect": "N vacancy", "site": ["N", "8b", 0.1405, 0.1968, 0.5498]}, "method": {"name": "DD-RSH-CAM supercell at one k-point, with the atoms held where r²SCAN left them after a search in PBEsol, and corrected for its size", "program": "VASP 6.6.1, with our DFT code for the band gap and the permittivities, and pydefect 0.10.1 for the correction", "known_error": "Seven anion vacancies' levels were 0.2 eV from measured ones on average."}, "notes": ["The remaining notes are on the crystal's structure and ground state.", "The gap in r²SCAN is typically 20 to 30% too narrow, by our tests."], "caution": "Some of these results are doubtful; see the notes after them.", "structure": {"cell": {"a": 9.723, "b": 5.653, "c": 4.708}, "sites": [["Mg", "8b", 0.1633, 0.1662, 0], ["P", "4a", 0, 0.338, 0.478], ["N", "4a", 0, 0.3901, 0.1236], ["N", "8b", 0.1405, 0.1968, 0.5498]], "relaxed_in": "r²SCAN", "starting_structure": "a calculated one from the Materials Project"}, "values": {"host_band_gap_eV": 6.02, "stable_charges": [3, 2, 1, 0, -1, -3], "further_charges_may_be_stable": true, "transition_levels": [{"charges": "+3/+2", "above_valence_band_eV": 0.58, "below_conduction_band_eV": 5.44}, {"charges": "+2/+1", "above_valence_band_eV": 0.86, "below_conduction_band_eV": 5.15}, {"charges": "+1/0", "above_valence_band_eV": 3.95, "below_conduction_band_eV": 2.07}, {"charges": "0/-1", "above_valence_band_eV": 4.68, "below_conduction_band_eV": 1.34}, {"charges": "-1/-3", "above_valence_band_eV": 5.46, "below_conduction_band_eV": 0.56}]}, "ground_state": {"method": "r²SCAN", "program": "our DFT code", "energy_above_hull_meV_per_atom": 0, "magnetic_order": "none"}, "notes_on_the_results": {"notes": ["Charges from +3 to −3 were calculated, in a supercell of 72 atoms whose images lie 9.7 Å apart. There, at one mean-value k-point, away from Γ, VASP relaxed 14 defect structures with PBEsol, and then, with r²SCAN, the best at each charge that the defect held. A relaxation stops, often at its first step in the second functional, once it is predicted to gain under 4 meV more in the first or 8 meV in the second, and that gain is counted. One that runs out of steps may have up to 50 meV left. The size correction (after Kumagai and Oba) uses a static permittivity of 7.4 to 12.8 by axis. Of two sites it is on the one that is lowest at a charge of +3, by 0.50 eV in PBEsol. Its other charges were started only there, and on another site its levels may differ.", "VASP then ran DD-RSH-CAM on seven of the defect's structures and on the perfect cell, with the atoms held. Those are the states that were stable in r²SCAN or might become so, and the hybrid hasn't tested any other charge. The valence-band top is the perfect cell's highest level, moved by r²SCAN's step from its k-point to the true top, and the gap of 6.0 eV is DD-RSH-CAM's by our DFT code. DD-RSH-CAM's share of exact exchange falls from 100% at short range to 25% at long range, which is the inverse of the crystal's electronic permittivity, and is half way between at 0.3 Å.", "As the Fermi level rises through the gap, the defect's charge seems to go from +3 to +2, then +1, then 0, then −1, then −3. (+3/+2) lies 0.58 eV above the valence-band top and 5.44 eV below the conduction-band bottom. (+2/+1) lies 0.86 eV above the valence-band top and 5.15 eV below the conduction-band bottom. (+1/0) lies 3.95 eV above the valence-band top and 2.07 eV below the conduction-band bottom. (0/−1) lies 4.68 eV above the valence-band top and 1.34 eV below the conduction-band bottom. (−1/−3) lies 5.46 eV above the valence-band top and 0.56 eV below the conduction-band bottom. It takes more than one electron at once, but there the charge −2 lies 0.04 eV higher, so near that a negative U isn't shown.", "Counting from the valence-band top, the study from r²SCAN's energies, in HSE06's gap of 5.1 eV, has (+2/+1) at 0.24 eV; (+1/0) at 3.29 eV; (0/−1) at 4.13 eV; (−1/−2) at 4.42 eV; (−2/−3) at 4.77 eV. That puts (+2/+1) 4.82 eV, (+1/0) 1.78 eV, (0/−1) 0.94 eV, (−1/−2) 0.64 eV and (−2/−3) 0.29 eV below HSE06's conduction-band bottom.", "At a charge of +3, its nearest P (at first 1.62 Å away) moves about 0.45 Å outwards. At a charge of +2, with one unpaired electron and 77% of the atoms' spin on one P and three N, its nearest P (at first 1.62 Å away) moves about 0.15 Å outwards. At a charge of +1, its nearest P (at first 1.62 Å away) moves about 0.05 Å inwards. At a charge of 0, with one unpaired electron and 44% of the atoms' spin on one P and one Mg, its nearest P (at first 1.62 Å away) moves by under 0.05 Å on average. At a charge of −1, its nearest P (at first 1.62 Å away) moves about 0.1 Å outwards.", "At a charge of −3, DD-RSH-CAM leaves a force of 0.7 eV/Å, net of any in the perfect cell, on an atom, so that state might gain up to some tenths of an eV by relaxing.", "The study in r²SCAN has these doubts, which the hybrid hasn't tested. A separate search, for the crystal's doping limits, found this defect lower, with a formation energy at the valence-band top of 6.12 eV at a charge of −1, 11.16 eV at −2 and 16.16 eV at −3, though perhaps on another site. So a stable charge or a level may be missing or wrong here."]}, "run_times": {"this_property": ["Our DFT code, r²SCAN DFPT permittivity and Born charges with their ground state (12 atoms, 72 k-points, further k-points of its own for the field's response): 5 s on 16 vCPUs (AMD EPYC).", "Our DFT code, RPA@r²SCAN dielectric matrix at one q-point with its ground state (12 atoms, 6 k-points, 1,161 empty bands, 150 eV screening cutoff): 40 s on 16 vCPUs (Intel Xeon).", "Our DFT code, DD-RSH-CAM single point (12 atoms, 48 k-points): 19 s on 16 vCPUs (AMD EPYC).", "Our DFT code, DD-RSH-CAM's screened stand-in single point with band energies (12 atoms, 48 k-points, bands at 5 k-points): 27 s on 16 vCPUs (AMD EPYC).", "Our DFT code, r²SCAN single point (12 atoms, 72 k-points): 4 s on 4 vCPUs (AMD EPYC).", "Our DFT code, HSE06 single point with band energies (12 atoms, 48 k-points, bands at 5 k-points): 20 s on 16 vCPUs (AMD EPYC).", "Our DFT code, r²SCAN single point with band energies (12 atoms, 126 k-points, bands at 4 k-points): 8 s on 4 vCPUs (AMD EPYC).", "Our DFT code, r²SCAN DFPT Γ-point phonons, permittivity and Born charges with their ground state (12 atoms, 72 k-points, further k-points of its own for the field's response): 19 s on 16 vCPUs (Intel Xeon).", "pydefect, finite-size charge corrections, 23 runs: 2 to 3 s each on 4 vCPUs (AMD EPYC), summing to 47 s.", "Its runs, timed or not, include those on the perfect crystal, and the semilocal search for the defect's structures."]}}